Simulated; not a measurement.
{"formula": "La4GaTeS2", "space_group": "P2/m", "property": "Bader charges", "method": {"name": "r²SCAN+rVV10, with Bader's analysis of the density", "program": "our DFT code", "known_error": "In our tests on over 100 crystals, our DFT code's and VASP's mean charges of an element differed by 0.01 e in the median, and by about 0.3 e at most, in perchlorates, where our DFT code's match a calculation with all the electrons."}, "notes": ["Sites are numbered by element in the order of the structure's list, and are given only where an element's atoms differ by 0.05 e or more.", "A Bader charge is not an oxidation state: in a salt it's usually smaller, and in an alloy it also counts how the atoms share the space.", "Our own script averages the atoms' charges, and gives any maximum of the density on a bond between two like atoms of a non-metal or metalloid to those atoms.", "Electrons between the atoms, as in an electride, count as an atom's unless the density has a maximum there.", "The values leave out spin–orbit coupling."], "structure": {"cell": {"a": 7.505, "b": 4.237, "c": 7.652, "beta": 108.59}, "sites": [["La", "2m", 0.2701, 0, 0.7704], ["La", "2n", 0.2642, 0.5, 0.2487], ["Ga", "1a", 0, 0, 0], ["Te", "1f", 0, 0.5, 0.5], ["S", "1e", 0.5, 0.5, 0], ["S", "1g", 0.5, 0, 0.5]], "relaxed_in": "r²SCAN+rVV10", "starting_structure": "a calculated one from the Alexandria database"}, "values": {"mean_charges_e": {"La": 1.52, "Ga": -1.68, "Te": -1.38, "S": -1.51}, "charges_of_unlike_sites_e": {"S1": -1.55, "S2": -1.48}, "mean_basin_volumes_Å3": {"La": 24.0, "Ga": 36.0, "Te": 39.7, "S": 29.5}}, "ground_state": {"method": "r²SCAN+rVV10", "program": "our DFT code", "energy_above_hull_meV_per_atom": 68, "magnetic_order": "none"}, "run_times": {"this_property": ["Our DFT code, r²SCAN+rVV10 single point with Bader charges (8 atoms, 384 k-points): 17 s on 16 vCPUs (AMD EPYC)."]}}